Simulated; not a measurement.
{"what": "the Si 2p and N 1s XPS lines at a defect", "defect": "a dangling bond on Si, backed by three N", "place": "1.0 Å into the amorphous Si₃N₄ from interface 2, the N face, (000-1), of Al₀.₂₅Ga₀.₇₅N under Si₃N₄", "stack": "Si₃N₄ on the polar faces of Al₀.₂₅Ga₀.₇₅N", "series": ["XPS lines: the dangling bonds of one stack, in a stack of Si₃N₄ on the polar faces of Al₀.₂₅Ga₀.₇₅N", "XPS lines: the dangling bond left at site 168 in a stack of Si₃N₄ on the polar faces of Al₀.₂₅Ga₀.₇₅N, and in stacks of the same bonding, by the channel's share of Al"], "model": "The clean cell has 292 atoms and is 11.5 × 11.5 Å in the plane. It repeats 12 Å of Al₀.₂₅Ga₀.₇₅N and 11 Å of amorphous Si₃N₄, with no vacuum. In the plane the Al₀.₂₅Ga₀.₇₅N has r²SCAN's lattice constant of GaN (a = 3.184 Å). About a quarter of each plane's cations are Al, at random, but its band edges are an ordered alloy's. The film is one small network of about 3.0 g/cm³, which stands in for the glass. 10% of its atoms are H, which its band edges and permittivity leave out. Interface 1 has ten Ga–N and three Al–N bonds to the film. Interface 2 has seven N–Si bonds to the film, with three threefold N atoms left unbonded to it. Both faces' bonding was chosen by counting electrons, to fill every bond and to offset the crystal's polarisation. In r²SCAN the highest filled level, which lies mostly on N in the film, is 0.5 eV over the channel's valence edge. The cell has one twofold N atom, five fourfold N atoms and one fivefold Si atom. The cell has the bonds of a model of Si₃N₄ on the polar faces of GaN. That is one of 48 networks that were annealed by switching bonds under a model of springs, with 21 H atoms on chosen sorts of site. The learned potential PET-MAD relaxed the lowest, and r²SCAN chose among eight for a low energy, a clean gap, a small field in the channel and a usual density. The cell was aged until 47 anneals and pushes with PET-MAD proposed nothing that r²SCAN put 0.01 eV lower. r²SCAN then relaxed its atoms and its period. A real interface has many local structures, and this is only one.", "method": "XPS binding energies by ΔSCF in VASP 6.6.1, with plane waves to 420 eV and PAW potentials, in the screened hybrid HSE06, the meta-GGA r²SCAN and the GGA PBEsol, each self-consistent. A binding energy is the total energy with one core electron taken from one atom, less the ground state's, with the atoms held. The valence electrons relax about the hole. The hole is spherical and has no spin, and the other core electrons are frozen, so there are no multiplets, spin–orbit splittings, satellites or widths. The structures were relaxed beforehand in our DFT code's HSE06. The runs have the one k-point (¼, ¼, ¼). The electron leaves the cell, and the hole's periodic images are removed by this study's own solution of Komsa and Pasquarello's model, with the layers' calculated optical permittivities. That leaves a lone hole at its nearest interface, with the thick layer on each side going on for ever, and with any layer of under 8.5 Å between them as it is. No layer has free carriers. The defect has the lowest form that a search found near its site, from starts that were built by rule or proposed by learned potentials. It's named as it was built, and its bonds show what it became. Only a few of the added and near atoms have a hole. Most near ones were picked for a bond to an added atom or for the largest change of their potential in our DFT code, so they aren't typical. Each charge has the spin that a search for lower electronic states found in our DFT code, and keeps it with the hole. Of the charges that stayed at the defect, those given are up to three that HSE06 has lowest as the Fermi level crosses the gap of Al₀.₂₅Ga₀.₇₅N, with the one at its top, and the neutral one of a bare O vacancy. None under −4 was tried, and those over +4 only for some impurities and added protons. The defect's own images are removed by that model too, with static permittivities, and its cell is lined up with the clean stack at the far atoms. The PAW files are Al_GW, Ga_d, H, N and Si_GW. VASP's warning from BRMIX comes once, as a charged cell's run starts from neutral atoms' densities, and is harmless there. Where mixing didn't settle, a run went on by direct minimisation, and any error from FEXCP is that first try's.", "known_errors": "Against measurements, this study's HSE06 values (r²SCAN's at metals) were off on average by 0.32 eV (28.4%) in 55 shifts of atoms at interfaces or defects (with the right sign in 50 of the 51 of 0.3 eV or more), 0.33 eV (12.1%) in 16 shifts between layers (with the right sign in 16 of the 16 of 0.3 eV or more) and 0.42 eV (42% of a typical shift of 1 eV) in 38 lines counted from another element's or from a metal's Fermi level. Our marks are 25% with nine right signs in ten for each of the first two groups, and 0.5 eV for the third. By those, the first misses. Without GeO₂'s values, whose miss led us to change Ge's PAW file, the first group was 0.29 eV (26.6%) off, and the first misses. 49 more measured values have no calculated one. A measured peak's assignment to a bonding is itself often inferred, and some were measured on another shell, as Ga's and Ge's 3d. Of the shifts in the first two groups, Si's 36 were 0.20 eV (10.8%) off. As a test of the frozen core, HSE06's shifts between gas molecules were set against all-electron ΔSCF in PySCF: Si 2p was, on average over 5 shifts, 0.26 eV (12%) too large; N 1s was, on average over 5 shifts, 0.07 eV (2%) off. In r²SCAN, a cell of twice the area moved six shifts in three clean stacks by up to 0.04 eV (4% of a shift of 1 eV), and a 4 × 4 mesh of k-points by up to 0.01. A shift between two layers includes this model's interface dipole. Its error can only be judged from the band offsets, which have the functional's own error too. In our DFT code's HSE06 its barrier for holes from Al₀.₂₅Ga₀.₇₅N into amorphous Si₃N₄, at its (0001) face, is 0.83 eV (19% of the latter layer's calculated gap) under one laboratory's measurement. Over this study's defects the size checks average 0.02, 0.03 and 0.07 eV at charges 0, ±1 and ±2 (about 9, 3 and 6% of the initial-state changes), though far-reaching forms have none. At ±3 and ±4, where few have one, the correction for the defect's images averages 0.4 eV (25%). No higher charge has one, so those are the least sure. ", "notes": ["An unpaired electron splits the lines of the atoms that it lies on, and the values are of the mean.", "No value is given where it wasn't run, as r²SCAN's hole had drawn electrons into an empty level. That is so in HSE06 for Si167 in charge 0.", "No value is given where the hole pulls an empty level under the filled ones, and draws electrons into it, which sudden photoemission need not do. That is so in r²SCAN and PBEsol for Si167 in charge 0."], "conventions": "A shift is positive where the binding energy is higher, and counts from a layer's mean line in the clean stack: Si 2p from that of the amorphous Si₃N₄ and N 1s from that of the Al₀.₂₅Ga₀.₇₅N. A mean line is that of the layer's regular inner atoms, with their mean initial state and the mean screening of up to three of them. A shift's initial-state part is that of the core's Kohn–Sham level in the ground state, and its final-state part is the rest, which comes from how the hole is screened. Each binding energy is calculated as a difference from the same line in a gas, and put on an absolute scale by the measured Si 2p at 107.3 eV in SiH₄ (as given in Ozaki, arXiv:1607.05544, 2016) and N 1s at 405.56 eV in NH₃ (as given in Huang, J. Chem. Theory Comput., 20, 7990, 2024). A shift uses no measured value. The valence edge of Al₀.₂₅Ga₀.₇₅N is its bulk's, at the layer's middle in the clean stack, in each functional's own bands, and a crystal's includes spin–orbit coupling. Its distance from this cell's last filled level is our DFT code's, with r²SCAN's for PBEsol. A measurement from the Fermi level is higher by that level's height over the edge. An IAO charge is an atom's charge in our DFT code's intrinsic atomic orbitals, in HSE06, without the hole. Atoms keep their numbers in the clean stack. A depth counts from the plane that divides two layers, which an interface's own atoms can lie on either side of. Interface 1 is the metal face, (0001), of Al₀.₂₅Ga₀.₇₅N under Si₃N₄. Interface 2 is the N face, (000-1), of Al₀.₂₅Ga₀.₇₅N under Si₃N₄. Added atoms follow the last. A change is an atom's binding energy with the defect, less its own in the clean stack. Places in Å count from the defect's centre, with z across the layers. A size check is what a cell of twice the area, relaxed again, would add to a line's initial-state part, going by the potential at that atom in our DFT code's HSE06. The values don't include it.", "mean_lines_of_the_clean_stack": [{"line": "N 1s", "layer": "Al₀.₂₅Ga₀.₇₅N", "inner_atoms": 45, "of_which_a_hole_counts_in_the_mean": 1, "shift_eV": "the zero", "N 1s binding energy from the valence edge of Al₀.₂₅Ga₀.₇₅N, eV": {"HSE06": 395.01, "r²SCAN": 395.48, "PBEsol": 395.91}, "standard_deviation_of_their_initial_state_shifts_in_PBEsol_eV": 0.23, "slope_of_the_layer's_initial_state_shifts_along_z_in_PBEsol_eV_per_nm": -0.14, "part of the line that is screening by the other layers, in the continuum model, eV": 0.01}, {"line": "Si 2p", "layer": "amorphous Si₃N₄", "inner_atoms": 28, "of_which_a_hole_counts_in_the_mean": 3, "shift_eV": "the zero", "Si 2p binding energy from the valence edge of Al₀.₂₅Ga₀.₇₅N, eV": {"HSE06": 99.85, "r²SCAN": 100.35, "PBEsol": 100.45}, "standard_deviation_of_their_initial_state_shifts_in_PBEsol_eV": 0.46, "slope_of_the_layer's_initial_state_shifts_along_z_in_PBEsol_eV_per_nm": 0.28, "part of the line that is screening by the other layers, in the continuum model, eV": -0.02}, {"line": "N 1s", "layer": "amorphous Si₃N₄", "inner_atoms": 38, "of_which_a_hole_counts_in_the_mean": 3, "shift_eV": {"HSE06": 0.16, "r²SCAN": 0.19, "PBEsol": 0.14}, "N 1s binding energy from the valence edge of Al₀.₂₅Ga₀.₇₅N, eV": {"HSE06": 395.16, "r²SCAN": 395.67, "PBEsol": 396.05}, "standard_deviation_of_their_initial_state_shifts_in_PBEsol_eV": 0.32, "slope_of_the_layer's_initial_state_shifts_along_z_in_PBEsol_eV_per_nm": 0.28, "part of the line that is screening by the other layers, in the continuum model, eV": -0.02}], "the_same_atoms_in_the_clean_stack": [{"atom": "Si167", "place": "1.0 Å into the amorphous Si₃N₄ from interface 2", "bonds_angstrom": {"H168": 1.476, "N259": 1.753, "N8": 1.757, "N248": 1.807}, "iao_charge": 1.28, "Si 2p shift, eV": {"HSE06": -0.14, "r²SCAN": -0.15, "PBEsol": -0.15}, "parts_of_PBEsol's_shift_eV": {"initial_state": -0.11, "final_state": -0.04}}, {"atom": "N7", "place": "0.8 Å into the Al₀.₂₅Ga₀.₇₅N from interface 2", "bonds_angstrom": {"Ga19": 1.872, "Ga20": 1.877, "Ga25": 1.88}, "bond_angles_degrees": [108, 113, 114], "iao_charge": -0.92, "N 1s shift, eV": {"HSE06": -0.77, "r²SCAN": -0.73, "PBEsol": -0.69}, "parts_of_PBEsol's_shift_eV": {"initial_state": -0.53, "final_state": -0.16}}, {"atom": "N248", "place": "1.8 Å into the amorphous Si₃N₄ from interface 2", "bonds_angstrom": {"Si219": 1.74, "Si189": 1.776, "Si167": 1.807}, "bond_angles_degrees": [109, 120, 130], "iao_charge": -1.08, "N 1s shift, eV": {"HSE06": 0.5, "r²SCAN": 0.53, "PBEsol": 0.45}, "parts_of_PBEsol's_shift_eV": {"initial_state": -0.05, "final_state": 0.5}}], "with_the_defect": [{"charge": "+1", "net_spin_moment_mu_B": 0, "Fermi levels at which our DFT code's HSE06 has it lowest of the charges that stayed at the defect, in eV over the valence edge of Al₀.₂₅Ga₀.₇₅N where that layer comes nearest, in a gap of 3.72 eV": [0.0, 3.23], "place": "0.6 Å into the amorphous Si₃N₄ from interface 2", "new_bonds_angstrom": {"N7–Si167": 1.94}, "atoms_with_a_hole": [{"atom": "Si167", "which": "0.0 Å from the defect's centre", "place": "0.6 Å into the amorphous Si₃N₄ from interface 2", "bonds_angstrom": {"N259": 1.722, "N248": 1.753, "N8": 1.784, "N7": 1.938}, "iao_charge": 1.46, "Si 2p shift, eV": {"HSE06": 0.89, "r²SCAN": 0.84, "PBEsol": 0.8}, "parts_of_PBEsol's_shift_eV": {"initial_state": 0.99, "final_state": -0.19}, "change_eV": {"HSE06": 1.03, "r²SCAN": 0.99, "PBEsol": 0.95}, "parts_of_PBEsol's_change_eV": {"initial_state": 1.1, "final_state": -0.15}, "size_check_eV": 0.03}, {"atom": "N7", "which": "1.9 Å from the defect's centre", "place": "0.6 Å into the Al₀.₂₅Ga₀.₇₅N from interface 2", "bonds_angstrom": {"Si167": 1.938, "Ga20": 1.973, "Ga25": 2.0, "Ga19": 2.131}, "iao_charge": -0.89, "N 1s shift, eV": {"HSE06": 1.05, "r²SCAN": 1.02, "PBEsol": 0.96}, "parts_of_PBEsol's_shift_eV": {"initial_state": 1.23, "final_state": -0.27}, "change_eV": {"HSE06": 1.82, "r²SCAN": 1.75, "PBEsol": 1.64}, "parts_of_PBEsol's_change_eV": {"initial_state": 1.77, "final_state": -0.13}, "size_check_eV": 0.03}, {"atom": "N248", "which": "1.8 Å from the defect's centre", "place": "1.7 Å into the amorphous Si₃N₄ from interface 2", "bonds_angstrom": {"Si219": 1.732, "Si167": 1.753, "Si189": 1.805}, "bond_angles_degrees": [118, 120, 121], "iao_charge": -1.07, "N 1s shift, eV": {"HSE06": 1.12, "r²SCAN": 1.13, "PBEsol": 1.03}, "parts_of_PBEsol's_shift_eV": {"initial_state": 0.52, "final_state": 0.51}, "change_eV": {"HSE06": 0.62, "r²SCAN": 0.6, "PBEsol": 0.57}, "parts_of_PBEsol's_change_eV": {"initial_state": 0.57, "final_state": 0.0}, "size_check_eV": 0.03}], "near_atoms_angstrom": {"Si167": [0.0, 0.0, 0.0], "N259": [-1.5, -0.19, -0.83], "N248": [1.28, 0.46, -1.11], "N8": [-0.33, 1.13, 1.34], "N7": [0.43, -1.5, 1.15], "Ga20": [-0.95, -0.57, 2.21], "Si195": [-1.25, -0.26, -2.53], "Si219": [2.88, 0.77, -0.51], "Ga26": [1.38, 1.78, 2.03], "Si188": [-2.75, -1.29, -0.28], "Si189": [0.94, 0.4, -2.88], "N10": [2.75, 0.62, 1.26], "Ga25": [2.31, -1.26, 1.81], "N235": [0.23, -1.17, -2.97], "N4": [-2.67, -1.14, 1.45], "H184": [1.41, -2.71, -1.37], "N273": [-0.73, 1.27, -3.11]}, "PBEsol's initial-state changes of the near atoms' lines, with no hole, eV": {"Si167 2p": 1.1, "N259 1s": 0.25, "N248 1s": 0.57, "N8 1s": 0.37, "N7 1s": 1.77, "Ga20 2p": 0.96, "Si195 2p": 0.31, "Si219 2p": 0.23, "Ga26 2p": 0.33, "Si188 2p": 0.29, "Si189 2p": 0.43, "N10 1s": 0.33, "Ga25 2p": 0.77, "N235 1s": 0.35, "N4 1s": 0.43, "N273 1s": 0.24}}, {"charge": "0", "net_spin_moment_mu_B": 1, "hirshfeld_spins_in_dft's_HSE06": {"Si167": 0.56}, "Fermi levels at which our DFT code's HSE06 has it lowest of the charges that stayed at the defect, in eV over the valence edge of Al₀.₂₅Ga₀.₇₅N where that layer comes nearest, in a gap of 3.72 eV": [3.24, 3.44], "place": "1.0 Å into the amorphous Si₃N₄ from interface 2", "atoms_with_a_hole": [{"atom": "Si167", "which": "0.0 Å from the defect's centre", "place": "1.0 Å into the amorphous Si₃N₄ from interface 2", "bonds_angstrom": {"N259": 1.761, "N8": 1.768, "N248": 1.821}, "bond_angles_degrees": [109, 110, 114], "iao_charge": 1.09, "size_check_eV": 0.0}, {"atom": "N7", "which": "3.6 Å from the defect's centre", "place": "0.8 Å into the Al₀.₂₅Ga₀.₇₅N from interface 2", "bonds_angstrom": {"Ga19": 1.872, "Ga20": 1.876, "Ga25": 1.88}, "bond_angles_degrees": [108, 113, 113], "iao_charge": -0.92, "N 1s shift, eV": {"HSE06": -0.77, "r²SCAN": -0.73, "PBEsol": -0.69}, "parts_of_PBEsol's_shift_eV": {"initial_state": -0.53, "final_state": -0.16}, "change_eV": {"HSE06": 0.0, "r²SCAN": 0.0, "PBEsol": 0.0}, "parts_of_PBEsol's_change_eV": {"initial_state": 0.01, "final_state": -0.01}, "size_check_eV": 0.0}, {"atom": "N248", "which": "1.8 Å from the defect's centre", "place": "1.8 Å into the amorphous Si₃N₄ from interface 2", "bonds_angstrom": {"Si219": 1.739, "Si189": 1.771, "Si167": 1.821}, "bond_angles_degrees": [108, 120, 130], "iao_charge": -1.07, "N 1s shift, eV": {"HSE06": 0.42, "r²SCAN": 0.44, "PBEsol": 0.38}, "parts_of_PBEsol's_shift_eV": {"initial_state": 0.01, "final_state": 0.37}, "change_eV": {"HSE06": -0.08, "r²SCAN": -0.09, "PBEsol": -0.07}, "parts_of_PBEsol's_change_eV": {"initial_state": 0.06, "final_state": -0.13}, "size_check_eV": 0.0}], "near_atoms_angstrom": {"Si167": [0.0, 0.0, 0.0], "N259": [-1.25, -1.13, -0.5], "N8": [0.03, 0.07, 1.77], "N248": [1.6, -0.45, -0.75], "Si195": [-0.86, -1.4, -2.16], "N273": [-0.33, 0.16, -2.72], "Si189": [1.36, -0.71, -2.48], "Ga20": [-0.37, -1.78, 2.4], "Al23": [-1.29, 1.3, 2.45], "Ga26": [1.78, 0.61, 2.45], "Si219": [3.21, -0.36, -0.09], "Si188": [-2.34, -2.36, 0.12], "H163": [-0.78, 3.12, 0.9], "N235": [0.64, -2.28, -2.55], "H174": [2.2, 2.56, 0.92], "N10": [3.12, -0.56, 1.68], "N7": [0.94, -2.99, 1.81]}, "PBEsol's initial-state changes of the near atoms' lines, with no hole, eV": {"Si167 2p": 0.15, "N259 1s": 0.05, "N8 1s": 0.1, "N248 1s": 0.06, "Si195 2p": 0.03, "N273 1s": 0.1, "Si189 2p": 0.02, "Ga20 2p": 0.02, "Al23 2p": -0.01, "Ga26 2p": 0.0, "Si219 2p": -0.02, "Si188 2p": -0.02, "N235 1s": 0.01, "N10 1s": 0.0, "N7 1s": 0.01}}, {"charge": "−1", "net_spin_moment_mu_B": 0, "Fermi levels at which our DFT code's HSE06 has it lowest of the charges that stayed at the defect, in eV over the valence edge of Al₀.₂₅Ga₀.₇₅N where that layer comes nearest, in a gap of 3.72 eV": [3.45, 3.72], "place": "1.0 Å into the amorphous Si₃N₄ from interface 2", "atoms_with_a_hole": [{"atom": "Si167", "which": "0.0 Å from the defect's centre", "place": "1.0 Å into the amorphous Si₃N₄ from interface 2", "bonds_angstrom": {"N8": 1.864, "N259": 1.888, "N248": 2.043}, "bond_angles_degrees": [99, 101, 103], "iao_charge": 0.65, "Si 2p shift, eV": {"HSE06": -1.87, "r²SCAN": -1.93, "PBEsol": -1.69}, "parts_of_PBEsol's_shift_eV": {"initial_state": -1.35, "final_state": -0.34}, "change_eV": {"HSE06": -1.74, "r²SCAN": -1.78, "PBEsol": -1.54}, "parts_of_PBEsol's_change_eV": {"initial_state": -1.24, "final_state": -0.3}, "size_check_eV": -0.02}, {"atom": "N7", "which": "4.0 Å from the defect's centre", "place": "0.8 Å into the Al₀.₂₅Ga₀.₇₅N from interface 2", "bonds_angstrom": {"Ga19": 1.862, "Ga25": 1.873, "Ga20": 1.877}, "bond_angles_degrees": [110, 113, 115], "iao_charge": -0.92, "N 1s shift, eV": {"HSE06": -1.16, "r²SCAN": -1.1, "PBEsol": -1.04}, "parts_of_PBEsol's_shift_eV": {"initial_state": -0.89, "final_state": -0.15}, "change_eV": {"HSE06": -0.39, "r²SCAN": -0.38, "PBEsol": -0.35}, "parts_of_PBEsol's_change_eV": {"initial_state": -0.36, "final_state": 0.01}, "size_check_eV": -0.02}, {"atom": "N248", "which": "2.0 Å from the defect's centre", "place": "1.8 Å into the amorphous Si₃N₄ from interface 2", "bonds_angstrom": {"Si219": 1.702, "Si189": 1.725, "Si167": 2.043}, "bond_angles_degrees": [107, 120, 130], "iao_charge": -1.07, "N 1s shift, eV": {"HSE06": -0.81, "r²SCAN": -0.74, "PBEsol": -0.73}, "parts_of_PBEsol's_shift_eV": {"initial_state": -0.99, "final_state": 0.26}, "change_eV": {"HSE06": -1.31, "r²SCAN": -1.27, "PBEsol": -1.19}, "parts_of_PBEsol's_change_eV": {"initial_state": -0.94, "final_state": -0.25}, "size_check_eV": -0.02}], "near_atoms_angstrom": {"Si167": [0.0, 0.0, 0.0], "N8": [0.15, -0.26, 1.84], "N259": [-1.15, -1.41, -0.48], "N248": [1.76, -0.74, -0.73], "N273": [-0.17, -0.18, -2.73], "Si195": [-0.68, -1.71, -2.09], "Al23": [-1.15, 0.98, 2.5], "H163": [-0.63, 2.72, 0.95], "Si189": [1.53, -1.03, -2.41], "Ga26": [1.89, 0.27, 2.46], "Ga20": [-0.22, -2.07, 2.4], "H174": [2.32, 2.22, 0.96], "Si219": [3.33, -0.67, -0.07], "Si188": [-2.18, -2.65, 0.15], "N11": [-0.68, 2.76, 1.98], "Si227": [-1.31, 1.2, -3.04], "N5": [-2.82, 0.52, 2.05], "N7": [1.08, -3.32, 1.86]}, "PBEsol's initial-state changes of the near atoms' lines, with no hole, eV": {"Si167 2p": -1.24, "N8 1s": -0.73, "N259 1s": -0.66, "N248 1s": -0.94, "N273 1s": -0.46, "Si195 2p": -0.44, "Al23 2p": -0.48, "Si189 2p": -0.64, "Ga26 2p": -0.43, "Ga20 2p": -0.49, "Si219 2p": -0.57, "Si188 2p": -0.49, "N11 1s": -0.41, "Si227 2p": -0.29, "N5 1s": -0.33}}], "agreement_of_the_functionals_on_the_changes": {"margin": 0.1, "all methods": {"on_each_atom's_sign": {"agree": 6, "disagree": 0, "too_close_to_tell": 2}, "on_each_pair's_order": {"agree": 27, "disagree": 0, "too_close_to_tell": 1}}, "r²SCAN against HSE06": {"on_each_atom's_sign": {"agree": 6, "disagree": 0, "too_close_to_tell": 2}, "on_each_pair's_order": {"agree": 27, "disagree": 0, "too_close_to_tell": 1}, "mean_difference": -0.0163, "mean_absolute_difference_as_percent_of_the_mean_size": 3.3, "mean_absolute_difference_in_changes_between_atoms_as_percent_of_their_mean_size": 2.9}, "PBEsol against HSE06": {"on_each_atom's_sign": {"agree": 6, "disagree": 0, "too_close_to_tell": 2}, "on_each_pair's_order": {"agree": 27, "disagree": 0, "too_close_to_tell": 1}, "mean_difference": 0.0075, "mean_absolute_difference_as_percent_of_the_mean_size": 9.7, "mean_absolute_difference_in_changes_between_atoms_as_percent_of_their_mean_size": 9.9}}, "median minutes for one hole on 32 CPUs, with each functional starting from the last one's orbitals": {"PBEsol": 5.2, "r²SCAN": 5.5, "HSE06": 41.4}, "run_times": ["single points of the ground state in VASP, in PBEsol, then r²SCAN, then HSE06, 4 runs (291 to 292 atoms): 3,664 to 8,878 s each on 32 vCPUs (AMD EPYC).", "single points with a core hole in VASP, in PBEsol, then r²SCAN, then HSE06, 18 runs (291 to 292 atoms): 2,224 to 7,059 s each on 32 vCPUs (AMD EPYC, Intel Xeon).", "single points with a core hole in VASP, in PBEsol, then r²SCAN (291 atoms): 1,539 s on 32 vCPUs (AMD EPYC)."]}